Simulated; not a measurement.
{"formula": "Ca2Au3Zn4Sn", "space_group": "P-4m2", "property": "electric field gradients and quadrupole couplings", "method": {"name": "r²SCAN", "program": "dft", "known_error": "In our tests on 74 crystals, 83 quadrupole couplings of various elements lay typically 10% from the measured ones, and within 25% four times in five, though small ones can be far off."}, "notes": ["Spin–orbit coupling is left out, which can move the gradients at and beside Au and Sn. In our tests it moved some heavy elements' by next to nothing, and Bi's in Bi₂Se₃ by over half."], "caution": "Some of these results are doubtful; see the notes after them.", "values": {"sites": null}, "structure": {"cell": {"a": 4.269, "c": 11.227}, "sites": [["Ca", "2g", 0, 0.5, 0.2552], ["Au", "1a", 0, 0, 0], ["Au", "2g", 0, 0.5, 0.6323], ["Zn", "1c", 0.5, 0.5, 0.5], ["Zn", "1d", 0, 0, 0.5], ["Zn", "2g", 0, 0.5, 0.8546], ["Sn", "1b", 0.5, 0.5, 0]], "relaxed_in": "r²SCAN", "starting_structure": "a calculated one from the Alexandria database"}, "ground_state": {"method": "r²SCAN", "program": "dft", "energy_above_hull_meV_per_atom": 62, "magnetic_order": "none"}, "notes_on_the_results": {"notes": ["The gradients are for atoms at rest. Vzz is the tensor's principal value of largest size, in 10²¹ V/m², and η its asymmetry. C_Q is the size of eQVzz/h, for ¹⁹⁷Au, which has spin 3/2 and Q = +547 mb (Stone, IAEA, INDC(NDS)-0833, 2021). A site's number counts its element's sites in the structure's order. None is given as a value, since a gradient at Au didn't settle.", "The gradient at Au1 didn't settle, since its Vzz of about −2.39 changes by 0.76 on a coarser mesh of k-points.", "At Au2, Vzz = −14.2 along c (towards a neighbouring Zn) and η = 0.11, so ¹⁹⁷Au has C_Q = 188 MHz and its NQR line at 94.2 MHz.", "By Löwdin's projections, Au2's d orbitals hold 9.75 electrons, and dxy + dx²−y² − (dxz + dyz)/2 − dz² is +0.01, with z along the axis of Vzz. These counts move charge from anions to cations, so they compare only between sites with like neighbours, and to about 0.03 electron. A positive imbalance makes Vzz more positive, but uneven p orbitals, which aren't counted, often outweigh it.", "Vzz at other sites: Ca +1.45, Zn1 +0.05, Zn2 +0.37, Zn3 −3.41, Sn −13.0. Vzz at Zn1 is unsure, since it changes much with the k-points.", "At another element's site that isn't called unsure, a coarser mesh of k-points may change the gradient by up to a quarter, or by 0.04 × 10²¹ V/m² where it is small."]}, "run_times": {"this_property": ["r²SCAN single point with electric field gradients, 2 runs (10 atoms, 800 eV cutoff): 49 s (968 k-points) and 92 s (1,960 k-points) on 16 vCPUs (AMD EPYC).", "r²SCAN single point (10 atoms, 384 k-points): 43 s on 4 vCPUs (AMD EPYC).", "Together these used 40 vCPU-minutes."]}}